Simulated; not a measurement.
{"formula": "C8H8Cl2O6", "space_group": "P2_1/c", "property": "effective masses", "method": {"name": "r²SCAN+rVV10 without spin–orbit coupling or phonons, as the bare bands' conductivity masses, averaged over each edge's carriers at 300 K", "program": "The DFT code and BoltzTraP2 26.3.1"}, "notes": ["A carrier's mass is the harmonic mean over directions.", "The distance to the next band is the least at one k-point, among the states within 0.1 eV of the edge.", "Values are capped at 50 mₑ. A heavier mass is only rough, and the interpolation's noise can make it far too light.", "Coordinates of k are in the reciprocal axes of the conventional cell.", "The remaining notes are on the crystal's structure and ground state.", "In a crystal of molecules, the gap in r²SCAN+rVV10 was typically 35 to 45% narrower than by G₀W₀ in our tests."], "structure": {"cell": {"a": 10.479, "b": 7.113, "c": 6.621, "beta": 92.67}, "sites": [["C", "4e", 0.0421, 0.1814, 0.4722], ["C", "4e", 0.0855, 0.6491, 0.994], ["C", "4e", 0.1297, 0.0342, 0.4658], ["C", "4e", 0.2659, 0.0814, 0.435], ["H", "4e", 0.0754, 0.1762, 0.9527], ["H", "4e", 0.3787, 0.2318, 0.8289], ["H", "4e", 0.4255, 0.7186, 0.145], ["H", "4e", 0.4585, 0.6216, 0.8016], ["O", "4e", 0.2813, 0.2395, 0.3391], ["O", "4e", 0.3552, 0.5184, 0.9965], ["O", "4e", 0.4864, 0.6822, 0.6796], ["Cl", "4e", 0.1837, 0.6561, 0.4819]], "relaxed_in": "r²SCAN+rVV10", "starting_structure": "a measured one from the Crystallography Open Database"}, "values": {"electron_mass_mₑ": 5.0, "electron_masses_by_direction_mₑ": {"along b": 2.7, "along c": 4.6, "normal to the bc plane": "over 50"}, "electron_density_of_states_mass_mₑ": 5.4, "effective_density_of_conduction_states_at_300_K_per_cm3": 3.2e+20, "conduction_bottom_at": "zone-boundary point k = (0.5, 0, 0)", "distance_to_the_next_conduction_band_eV": 0.13, "hole_mass_mₑ": 5.0, "hole_masses_by_direction_mₑ": {"along b": 2.7, "along c": 4.5, "normal to the bc plane": "over 50"}, "hole_density_of_states_mass_mₑ": 4.8, "effective_density_of_valence_states_at_300_K_per_cm3": 2.6e+20, "valence_top_at": "zone-boundary point k = (0.5, 0, 0)", "distance_to_the_next_valence_band_eV": 0.08}, "ground_state": {"method": "r²SCAN+rVV10", "program": "dft", "energy_above_hull_meV_per_atom": 159, "magnetic_order": "none"}, "notes_on_the_results": {"notes": ["Electrons, whose edge lies at the zone-boundary point k = (0.5, 0, 0): 2.71 mₑ along b, 4.61 along c and 120 normal to the bc plane, with a harmonic mean of 5.05. Their density-of-states mass, with all bands and valleys, is 5.43 mₑ. At the edge's own wavevector, the next band lies 0.37 eV higher. Among the states within 0.1 eV of the edge, that vertical distance falls to about 0.13 eV.", "Holes, whose edge lies at the zone-boundary point k = (0.5, 0, 0): 2.73 mₑ along b, 4.47 along c and 160 normal to the bc plane, with a harmonic mean of 5.03. Their density-of-states mass, with all bands and valleys, is 4.76 mₑ. At the edge's own wavevector, the next band lies 0.17 eV lower. Among the states within 0.1 eV of the edge, that vertical distance falls to about 0.08 eV.", "The remaining notes are on the crystal's structure and ground state.", "Its volume ends 7% smaller than in the measured structure from which it began. The calculation leaves out thermal and zero-point expansion."], "on_the_method": {"known_error": "We have no test on crystals of molecules or on bands as narrow as its electrons' and holes', whose masses depend strongly on the functional, and whose real carriers often hop as small polarons."}}, "run_times": {"this_property": ["r²SCAN+rVV10 single point with band energies, 6 runs (48 atoms, 24 k-points): from 9 s (bands at 1 k-point) to 43 s (bands at 320 k-points) on 16 vCPUs, summing to 2.2 min.", "BoltzTraP2, band interpolation and Boltzmann transport (48 atoms, 6 bands, 355 irreducible k-points): 4 s on 4 vCPUs (AMD EPYC).", "Together these used 35 vCPU-minutes."]}}